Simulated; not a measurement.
{"formula": "Co3Sb4O6F6", "space_group": "R3", "property": "surface energy and band edges", "of": {"face": "(1 1 -2 0)", "terminations": ["Sb, with OF at 0.26 Å, O (out of OF) at 0.45 Å and SbO at 1.62 Å beneath it as cut", "F (out of OF), with Co2F2 at 1.61 Å beneath it as cut"]}, "method": {"name": "r²SCAN+U (U = 2.3 eV on Co) on a slab", "program": "dft"}, "notes": ["The cut isn't flat, but goes round some atoms.", "The slab's two sides differ, so its energy and stress are their means, and any pair of numbers is in the order of the terminations.", "In the slab, the orbitals that have a U started from the crystal's own filling. The free atoms were slightly shaken. The outer ions' other fillings weren't searched, and one may lie lower.", "The slab is bare and stoichiometric. A learned potential (PET-OMat) chose its cut and starting positions, from which r²SCAN+U relaxed it, with its middle held.", "The values leave out spin–orbit coupling.", "The remaining notes are on the crystal's structure and ground state.", "In our tests on oxides, the gap in r²SCAN with a U missed measured ones by 0.5 eV on average, and was about as often too wide as too narrow.", "r²SCAN+U can choose the wrong magnetic order, or give one to a crystal that really has none.", "With a U, an order of the d orbitals can distort a crystal far more than it really does."], "caution": "Some of these results are doubtful; see the notes after them.", "structure": {"cell": {"a": 11.527, "c": 7.123}, "sites": [["Co", "9b", 0.0004, 0.5031, 0], ["Sb", "3a", 0, 0, 0.3226], ["Sb", "9b", 0.0954, 0.2143, 0.8965], ["O", "9b", 0.0667, 0.1656, 0.1686], ["O", "9b", 0.1666, 0.0928, 0.8364], ["F", "9b", 0.0161, 0.2552, 0.533], ["F", "9b", 0.0934, 0.6853, 0.1306]], "relaxed_in": "r²SCAN+U (U = 2.3 eV on Co)", "starting_structure": "a measured one from the Crystallography Open Database", "slab": {"atoms": 76, "thickness_A": 11.5, "surface_cell": {"a": 8.18, "b": 11.6, "gamma": 89.5}}}, "values": {"mean_surface_energy_J_per_m2": null, "ionisation_energy_eV": null, "electron_affinity_eV": null}, "ground_state": {"method": "r²SCAN+U", "program": "dft", "energy_above_hull_meV_per_atom": 0, "magnetic_order": "antiferromagnetic"}, "notes_on_the_results": {"notes": ["The slab, or the cell that it's set against, may not have kept the crystal's state of spins and orbitals. So its figures are unreliable, and none is given as a value.", "The cut breaks 4.2 Co–F (2.09 Å) and 4.2 Co–O (2.05 to 2.06 Å) bonds per nm², for the two new faces together.", "The remaining notes are on the crystal's structure and ground state.", "The crystal's relaxation began in space group I-43m with 19 atoms in the primitive cell, and didn't keep that symmetry."], "on_the_method": {"known_error": "None applies, since it gives no value."}}, "run_times": {"this_property": ["The learned potential PET-OMat, first guess at the structure, which DFT may not use (38 atoms): 12 s on 4 vCPUs (AMD EPYC).", "The learned potential PET-OMat, screening and relaxations of candidate slabs, 4 runs: from 3.0 min (at most 96 atoms, 1 face) to 13 min (at most 200 atoms, 10 faces) on 16 vCPUs (AMD EPYC), summing to 23 min.", "r²SCAN+U single point, 12 runs (spin-polarised): from 40 s (38 atoms, 3×3×3 k-mesh) to 22 min (114 atoms, 9 k-points, cell with vacuum) on 16 vCPUs, summing to 48 min.", "r²SCAN+U single point (114 atoms, 6 k-points, spin-polarised, cell with vacuum): 8.5 min on 32 vCPUs (AMD EPYC).", "r²SCAN+U relaxation in a fixed cell, 8 runs (spin-polarised): from 2.1 min (38 atoms, 30 k-points, 6 steps) to 11 min (76 atoms, 4 k-points, cell with vacuum, 11 steps) on 16 vCPUs, summing to 46 min.", "r²SCAN+U single point with band energies, 3 runs (spin-polarised): from 30 s (38 atoms, 3×3×3 k-mesh, bands at 1 k-point) to 9.3 min (114 atoms, 6 k-points, bands at 17 k-points, cell with vacuum) on 16 vCPUs (AMD EPYC), summing to 19 min.", "HSE06 single point (38 atoms, 3×3×3 k-mesh, spin-polarised): 3.4 min on 16 vCPUs (AMD EPYC).", "HSE06 single point, 2 runs (76 atoms, 4 k-points, spin-polarised, cell with vacuum): 3.7 to 6.6 h each on 32 vCPUs (AMD EPYC).", "Together these used 372 vCPU-hours.", "These runs were for 3 cuts of its faces together."]}}